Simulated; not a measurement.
{"formula": "Rb2NaMoCl6", "space_group": "Fm-3m", "property": "altermagnetism and spin splitting", "method": {"name": "r²SCAN+U+rVV10 (U = 2.7 eV on Mo)", "program": "dft", "known_error": "Its classing of a given order agreed with a second analysis for all 137 antiferromagnets in our tests, so it is as sure as the calculated order and structure."}, "notes": ["The remaining notes are on the crystal's structure and ground state.", "r²SCAN+U+rVV10 can choose the wrong magnetic order, or give one to a crystal that really has none."], "caution": "The crystal's structure or ground state is in some doubt; see the notes after the results.", "structure": {"cell": {"a": 10.241}, "sites": [["Rb", "8c", 0.25, 0.25, 0.25], ["Na", "4a", 0, 0, 0], ["Mo", "4b", 0.5, 0.5, 0.5], ["Cl", "24e", 0.26, 0, 0]], "relaxed_in": "r²SCAN+U+rVV10 (U = 2.7 eV on Mo)", "starting_structure": "a calculated one from the Materials Project"}, "values": {"is_altermagnet": false, "largest_spin_moment_within_a_sphere_μB": 2.13}, "ground_state": {"method": "r²SCAN+U+rVV10", "program": "dft", "energy_above_hull_meV_per_atom": 0, "magnetic_order": "antiferromagnetic"}, "notes_on_the_results": {"notes": ["In the calculated order, spins are opposed in 2/3 of the Mo–Mo pairs at 7.24 Å and in none at 10.24 Å. The real crystal's pattern can be another.", "It isn't an altermagnet, since a translation takes one spin's atoms to the other's, which makes the two spins' bands the same at every k-point. None of the orders that were searched is one.", "The remaining notes are on the crystal's structure and ground state.", "The gap in r²SCAN+U+rVV10 may be too narrow, but a U on Mo or W can also open a gap in a crystal that is really a metal."]}}